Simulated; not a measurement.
{"title": "Later ligand exchange, on hydroxylated monoclinic HfO₂(001), with 7.6 bridging OH per nm²: first SiH₂(NEt₂)₂ binds at O–H and loses NEt₂ as HNEt₂; and in this step the grafted group loses NEt₂ as HNEt₂ to another O–H", "sort": "later ligand exchange", "process": "Steps of this sort occur in a precursor's half-cycle of atomic layer deposition. These molecules and this surface are one of many combinations that were calculated for comparison, and need not be a working process.", "equation": "O–H* + O–SiH₂(NEt₂)* → (O)₂SiH₂* + HNEt₂", "notation": "A star marks what is bound to the surface. The atoms before a grafted atom count the surface's hydrogens that its ligands have taken, and it may be bonded to more. NEt₂ is diethylamido.", "surface": "hydroxylated monoclinic HfO₂(001), with 7.6 bridging OH per nm², carrying the product of O–H* + SiH₂(NEt₂)₂ → O–SiH₂(NEt₂)* + HNEt₂. Its Si atom is bonded to one O of the face's own", "molecules": ["SiH₂(NEt₂)₂, bis(diethylamino)silane (BDEAS)", "HNEt₂, diethylamine"], "series": [{"series": "on several surfaces: first SiH₂(NEt₂)₂ binds at X–H and loses NEt₂ as HNEt₂; and in this step the grafted group loses NEt₂ as HNEt₂ to another X–H", "what_changes": "the surface", "here": "hydroxylated monoclinic HfO₂(001), with 7.6 bridging OH per nm²"}, {"series": "on hydroxylated monoclinic HfO₂(001), with 7.6 bridging OH per nm²: first SiH₂L₂ binds at O–H and loses L as HL; and in this step the grafted group loses L as HL to another O–H", "what_changes": "the ligand L", "here": "NEt₂"}, {"series": "on hydroxylated monoclinic HfO₂(001), with 7.6 bridging OH per nm²: SiH₂(NEt₂)₂ loses one NEt₂ after another, the first as it arrives from the gas", "what_changes": "the number of ligands already lost", "here": 1}], "method": {"slab": "The slab was cut from the bulk crystal, with 4 trilayers, of which the lowest is held. Water was split on it, at places that were sought with the learned potential PET-MAD and ranked in r²SCAN+rVV10. Its back has the same ending, which is held too. The cell has r²SCAN+rVV10's own lattice constants. For this record DFT relaxed all but the 36 held atoms of the slab's 137 (Hf₃₂SiC₄H₂₇NO₇₂), in a periodic cell of 10.18 by 10.37 Å at 90° (1.06 nm²) that is 30 Å high. Any DFT that went into making the slab beforehand, as for its lattice constants, was done in our DFT code, another plane-wave PAW code.", "dft": "Plane-wave PAW DFT in VASP 6.6.1, with a cutoff of 500 eV, the Γ point alone, Gaussian smearing of 0.01 eV and a dipole correction. Each gas is one molecule in a box, at the same cutoff. The PAW datasets are VASP's C_GW_new, H_GW, Hf_sv_GW, N_GW_new, O_GW_new and Si, whose projectors are applied in real space on slabs. Structures were converged on r²SCAN+rVV10's own forces, to 0.03 eV/Å unless a doubt says otherwise, by our optimiser, in which a learned potential only chooses the next point. Each energy is then a single point from a fresh start, with its total moment held at a whole number. Where a closed shell on a slab had orbitals that polarise easily, or a narrow gap, a start with opposed moments was tried too, and a triplet if that won, if the gap was narrow or, in r²SCAN+rVV10, if one atom had filled and empty levels close together. A molecule with a small gap was tried at other total moments. Other methods began from r²SCAN+rVV10's moments, and on a slab kept an open shell's total. The lowest state is given, and that search can miss a lower one. The values in HSE06-D3(BJ), rev-vdW-DF2 and RPBE are such single points on r²SCAN+rVV10's structures, and not those methods' own minima or saddles. RPBE has no dispersion term, so can put a state that dispersion binds, as it does a large adsorbed molecule, far too high. Short launches in RPBE start each run, seed its spins, and print the charges of r²SCAN+rVV10's orbitals, which they then hold still. Their energies and forces, of which VASP can warn, aren't used.", "search": "Paths were searched with the potential PET-MAD (PET-MAD-S 1.6, learned from r²SCAN without spin), with D3(BJ) added. From 10 choices of reacting atoms it relaxed 224 poses with the bonds half made, tried to climb from 43 of them to saddles, and drove the bonds from 20 other starts, and found 13 paths, repeats included. The choices were of these sorts: at an OH bonded to two Hf, with that group's own hydrogen; at an OH bonded to two Hf, with the proton of a neighbour, an OH bonded to two Hf; at an O atom bonded to two Hf, with the proton of a neighbour, an OH bonded to two Hf; at an O atom bonded to three Hf, with the proton of a neighbour, an OH bonded to two Hf. A second learned potential made 178 further searches for saddles. 9 of the lowest paths were then tried in DFT. The record gives one that runs downhill from the gas if there is one, and otherwise the lowest, preferring those without side reactions. Each saddle has a negative curvature in DFT, and was followed down on both sides. A lower path, or another reaction altogether, may exist.", "zero_point_terms": "They are harmonic, from the vibrations of 15 atoms at and around the reacting bonds, with all the others held. Each is for r²SCAN+rVV10's own states, and needn't suit a method whose value is between others. None is given for a value whose free molecule isn't wholly among those atoms. DFT's are from central differences of 0.03 Å, which soften the turning of an X–H, so that a free H₂'s or HF's reads up to about 200i cm⁻¹. "}, "known_errors": ["This sort of step missed our check against measurements. Against 4 measured apparent activation energies, of silanes with silica's OH and of water with Al–CH₃, with zero-point terms added, r²SCAN+rVV10 was off by 0.27 eV on average (31% of their mean size), and too low in 2. On the same structures the error was 0.26 eV (30%) in HSE06-D3(BJ), 0.28 eV (33%) in rev-vdW-DF2, 0.48 eV (56%) in RPBE. Of 5 differences over 0.3 eV between those cases, r²SCAN+rVV10 had the right sign in 3, and was off by 0.45 eV (55%) on average. One reference was measured in supercritical CO₂, and one is our slope through two measured rates. No barrier of a metal precursor, or on a nitride, was checked. As a rough test of energies, one molecule's ligand exchanges in r²SCAN+rVV10 released this share of a whole cycle's measured heat, which includes the film's condensation: 72% for Al₂O₃. These checks, and any counts of repeated searches, are from calculations in our DFT code, another code. On our DFT code's structures for 81 cases, VASP's barriers and energies differed from that code's by a mean 0.016 eV in r²SCAN+rVV10 (1.4% of their mean size), by 0.009 eV or less in HSE06-D3(BJ) and RPBE (under 1%), and by 0.031 eV in rev-vdW-DF2 (3%). In the 38 quickest of 64 cases that were repeated whole, r²SCAN+rVV10's values differed by a median 0.013 eV (1%). But three of those searches ended with another path or site, and had values up to fourfold, or 1.5 eV, apart.", "In 97 random steps of this kind, searched with one potential, a second search with twice the tries found a path more than 0.1 eV lower, or one with no barrier, in 16, where barriers averaged 0.9 eV. Three slower ones hadn't ended, and neither search can find a mechanism that wasn't among its routes.", "In our DFT code, a finer k-mesh moved barriers and reaction energies by under 0.01 eV on average (under 1%), and by 0.17 eV at most.", "Energies are electronic ones, extrapolated to no smearing, with no zero-point, thermal or entropy terms and no spin–orbit coupling. They hold for this slab and coverage, and the slab's size wasn't varied for this case."], "reacting_bonds": {"site_and_mechanism": "at an OH bonded to two Hf, with that group's own hydrogen", "bonds_to_form": ["H110–N125", "Si120–O103"], "bonds_to_break": ["O103–H110"], "bonds_free_to_break_or_stay": ["Si120–N125"]}, "outcome": "4 saddles were found on the path.", "values": [{"quantity": "barrier", "definition": "The energy of saddle 2 less that of the surface before the step. It's the path's largest rise from a minimum to a later saddle. The path itself starts 0.31 eV above the latter, and no barrier between those two was calculated.", "eV": {"r²SCAN+rVV10": 0.86, "HSE06-D3(BJ)": 0.9, "rev-vdW-DF2": 0.76, "RPBE": 0.71}, "agreement": "The slab's 3 methods with dispersion span 0.14 eV, or 16% of r²SCAN+rVV10's value.", "zero_point_term_to_add_eV": {"r²SCAN+rVV10": 0.04}}, {"quantity": "reverse barrier", "definition": "The energy of saddle 2 less that of the path's end. It's the largest such rise on the way back from the path's end.", "eV": {"r²SCAN+rVV10": 1.47, "HSE06-D3(BJ)": 1.61, "rev-vdW-DF2": 1.36, "RPBE": 1.5}, "agreement": "The slab's 3 methods with dispersion span 0.25 eV, or 17% of r²SCAN+rVV10's value.", "zero_point_term_to_add_eV": {"r²SCAN+rVV10": 0.0}}, {"quantity": "reaction energy", "definition": "The energy of the products apart less that of the surface before the step. It's negative where the step releases energy. The surface after was relaxed from this path's end, and may not be in its lowest form.", "eV": {"r²SCAN+rVV10": 0.17, "HSE06-D3(BJ)": 0.14, "rev-vdW-DF2": 0.14, "RPBE": -0.84}, "agreement": "The slab's 3 methods with dispersion agree on the sign, and span 0.03 eV, or 18% of r²SCAN+rVV10's value. RPBE, without dispersion, has the opposite sign to r²SCAN+rVV10."}, {"quantity": "reaction energy before anything leaves", "definition": "The energy of the path's end less that of the surface before the step.", "eV": {"r²SCAN+rVV10": -0.61, "HSE06-D3(BJ)": -0.71, "rev-vdW-DF2": -0.61, "RPBE": -0.79}, "agreement": "The slab's 3 methods with dispersion agree on the sign, and span 0.10 eV, or 16% of r²SCAN+rVV10's value. RPBE, without dispersion, has the same sign as r²SCAN+rVV10.", "zero_point_term_to_add_eV": {"r²SCAN+rVV10": 0.03}}, {"quantity": "desorption energy of what leaves", "definition": "The energy of the products apart less that of the path's end. It includes the surface's relaxation afterwards, and no barrier to it was searched for.", "eV": {"r²SCAN+rVV10": 0.78, "HSE06-D3(BJ)": 0.84, "rev-vdW-DF2": 0.74, "RPBE": -0.05}, "agreement": "The slab's 3 methods with dispersion agree on the sign, and span 0.10 eV, or 13% of r²SCAN+rVV10's value. RPBE, without dispersion, has the opposite sign to r²SCAN+rVV10."}], "rate_constants": {"about": "log₁₀ of rates in s⁻¹ over one saddle at one site, by harmonic transition-state theory. Each takes its method's energies, and r²SCAN+rVV10's quantum vibrations of the atoms that the zero-point terms cover, with those under 50 cm⁻¹ raised to that. The spread is that of the methods with dispersion. It isn't the whole error, since tunnelling, other paths, anharmonic motion and the other atoms' entropy are left out. None is given where a barrier is too low for the theory, or from a molecule that the method binds by under 3kT. They haven't been checked against measurements, and aren't rates of growth or etching.", "tables": [{"of": "From the surface before the step over saddle 2.", "rates": [{"celsius": 100, "log10_per_second": {"r²SCAN+rVV10": 0.5, "HSE06-D3(BJ)": -0.1, "rev-vdW-DF2": 1.8, "RPBE": 2.4}, "spread_in_decades": 1.9}, {"celsius": 200, "log10_per_second": {"r²SCAN+rVV10": 3.0, "HSE06-D3(BJ)": 2.5, "rev-vdW-DF2": 4.1, "RPBE": 4.6}, "spread_in_decades": 1.6}, {"celsius": 300, "log10_per_second": {"r²SCAN+rVV10": 4.7, "HSE06-D3(BJ)": 4.3, "rev-vdW-DF2": 5.6, "RPBE": 6.0}, "spread_in_decades": 1.3}, {"celsius": 400, "log10_per_second": {"r²SCAN+rVV10": 5.9, "HSE06-D3(BJ)": 5.5, "rev-vdW-DF2": 6.6, "RPBE": 6.9}, "spread_in_decades": 1.1}]}, {"of": "Backwards from the path's end over saddle 2. The molecule can desorb instead, so this doesn't rank gases by how readily they react. ", "rates": [{"celsius": 100, "log10_per_second": {"r²SCAN+rVV10": -6.9, "HSE06-D3(BJ)": -8.9, "rev-vdW-DF2": -5.6, "RPBE": null}, "spread_in_decades": 3.3}, {"celsius": 200, "log10_per_second": {"r²SCAN+rVV10": -2.7, "HSE06-D3(BJ)": -4.2, "rev-vdW-DF2": -1.6, "RPBE": null}, "spread_in_decades": 2.6}, {"celsius": 300, "log10_per_second": {"r²SCAN+rVV10": 0.1, "HSE06-D3(BJ)": -1.2, "rev-vdW-DF2": 1.0, "RPBE": null}, "spread_in_decades": 2.2}, {"celsius": 400, "log10_per_second": {"r²SCAN+rVV10": 2.1, "HSE06-D3(BJ)": 1.0, "rev-vdW-DF2": 2.8, "RPBE": null}, "spread_in_decades": 1.8}]}]}, "notes": ["Where two minima follow each other on the path, the saddle between them wasn't located. They can differ in conformation or in bonding.", "A separate search over sites and conformers found no product of this equation alone that lies more than 0.05 eV below this path's.", "HSE06-D3(BJ)'s exact exchange is on VASP's coarser grid (PRECFOCK = Fast). "], "states": {"about": "All of these are r²SCAN+rVV10's, unless a key names another method. An atom's number is its place in the cell, and a bonded neighbour is any atom within about 1.3 times the sum of the covalent radii, which at a saddle can be a mere contact. Energies count from the surface before the step, with any arriving gas far away. An imaginary wavenumber is from DFT's curvature along a direction that the optimiser's model gave, so its size is roughly a lower limit. Stiff vibrations are the harmonic ones above 1300 cm⁻¹, of the atoms around the reacting bonds alone. A slab's gap and edges are those of the whole thin slab at its k-points, surface states and underside included, so they aren't the material's own. Where a molecule has no bound empty level, its LUMO is a state of its box. The dipole is the whole cell's, and is positive where its positive end is on top. Bader's charges are from VASP's smooth valence density, in basins that critic2 found, and in tests lay up to 0.23 e from those of our DFT code (about 6% of Si's, and 10% of H's). ", "in_order": [{"state": "the surface before the step", "is": "a minimum", "energy_eV": 0.0, "lengths_Å": {"H110–N125": 3.96, "Si120–O103": 3.85, "O103–H110": 0.99, "Si120–N125": 1.74}, "bonded_neighbours_Å": {"O103": "H110 0.99, Hf98 2.15, Hf93 2.19", "H110": "O103 0.99", "Si120": "H121 1.49, H122 1.49, O112 1.63, N125 1.74", "N125": "C126 1.47, C124 1.47, Si120 1.74"}, "bader_charges_e": {"O103": -1.35, "H110": 0.65, "Si120": 2.89, "N125": -1.53}, "gap_eV": {"r²SCAN+rVV10": 3.76, "HSE06-D3(BJ)": 4.78}, "band_edges_from_the_vacuum_eV": {"r²SCAN+rVV10": {"highest_filled": -5.69, "lowest_empty": -1.93}, "HSE06-D3(BJ)": {"highest_filled": -6.33, "lowest_empty": -1.55}}, "dipole_e_Å": 0.22}, {"state": "the path's start", "is": "a minimum", "energy_eV": 0.31, "lengths_Å": {"H110–N125": 1.91, "Si120–O103": 3.35, "O103–H110": 0.99, "Si120–N125": 1.75}}, {"state": "saddle 1", "is": "a saddle", "energy_eV": 0.55, "lengths_Å": {"H110–N125": 1.24, "Si120–O103": 3.26, "O103–H110": 1.31, "Si120–N125": 1.82}, "angles_deg": {"O103–H110–N125": 172, "Si120–N125–H110": 99, "H110–O103–Si120": 37, "N125–Si120–O103": 51}, "imaginary_wavenumber_per_cm": 694, "bonded_neighbours_Å": {"O103": "Hf93 2.07, Hf98 2.10", "H110": "N125 1.24", "Si120": "H121 1.48, H122 1.48, O112 1.60, N125 1.82", "N125": "H110 1.24, C124 1.50, C126 1.50, Si120 1.82"}, "bader_charges_e": {"O103": -1.31, "H110": 0.56, "Si120": 2.89, "N125": -1.43}, "gap_eV": {"r²SCAN+rVV10": 4.79, "HSE06-D3(BJ)": 5.93}, "dipole_e_Å": 0.62}, {"state": "intermediate 1", "is": "a minimum", "energy_eV": 0.52, "lengths_Å": {"H110–N125": 1.1, "Si120–O103": 3.34, "O103–H110": 1.57, "Si120–N125": 1.85}}, {"state": "intermediate 2", "is": "a minimum", "energy_eV": 0.5, "lengths_Å": {"H110–N125": 1.09, "Si120–O103": 3.0, "O103–H110": 2.88, "Si120–N125": 1.86}}, {"state": "saddle 2", "is": "a saddle", "energy_eV": 0.86, "lengths_Å": {"H110–N125": 1.02, "Si120–O103": 2.33, "O103–H110": 2.4, "Si120–N125": 1.92}, "angles_deg": {"O103–H110–N125": 100, "Si120–N125–H110": 104, "H110–O103–Si120": 60, "N125–Si120–O103": 81}, "bonded_neighbours_Å": {"O103": "Hf98 2.07, Hf93 2.07", "H110": "N125 1.02", "Si120": "H121 1.48, H122 1.49, O112 1.62, N125 1.92", "N125": "H110 1.02, C126 1.50, C124 1.50, Si120 1.92"}, "bader_charges_e": {"O103": -1.34, "H110": 0.48, "Si120": 2.88, "N125": -1.36}, "gap_eV": {"r²SCAN+rVV10": 4.69, "HSE06-D3(BJ)": 5.81}, "dipole_e_Å": 0.58}, {"state": "intermediate 3", "is": "a minimum", "energy_eV": 0.33, "lengths_Å": {"H110–N125": 1.02, "Si120–O103": 1.86, "O103–H110": 2.82, "Si120–N125": 2.09}, "other_bonds_since_the_reactants": "O108–Si120 formed"}, {"state": "saddle 3", "is": "a saddle", "energy_eV": 0.48, "lengths_Å": {"H110–N125": 1.02, "Si120–O103": 1.7, "O103–H110": 3.09, "Si120–N125": 2.5}, "angles_deg": {"O103–H110–N125": 73, "Si120–N125–H110": 122, "H110–O103–Si120": 76, "N125–Si120–O103": 88}, "bonded_neighbours_Å": {"O103": "Si120 1.70, Hf98 2.10, Hf93 2.30", "H110": "N125 1.02", "Si120": "H122 1.47, H121 1.49, O112 1.69, O103 1.70", "N125": "H110 1.02, C126 1.48, C124 1.49"}, "bader_charges_e": {"O103": -1.5, "H110": 0.41, "Si120": 2.89, "N125": -1.17}, "gap_eV": {"r²SCAN+rVV10": 4.38, "HSE06-D3(BJ)": 5.41}, "dipole_e_Å": 0.26}, {"state": "intermediate 4", "is": "a minimum", "energy_eV": 0.23, "lengths_Å": {"H110–N125": 1.02, "Si120–O103": 1.66, "O103–H110": 3.85, "Si120–N125": 3.3}}, {"state": "intermediate 5", "is": "a minimum", "energy_eV": 0.11, "lengths_Å": {"H110–N125": 1.02, "Si120–O103": 1.66, "O103–H110": 6.4, "Si120–N125": 5.27}}, {"state": "saddle 4", "is": "a saddle", "energy_eV": 0.25, "lengths_Å": {"H110–N125": 1.02, "Si120–O103": 1.67, "O103–H110": 6.52, "Si120–N125": 5.15}, "angles_deg": {"O103–H110–N125": 12, "Si120–N125–H110": 162, "H110–O103–Si120": 69, "N125–Si120–O103": 94}, "imaginary_wavenumber_per_cm": 228, "bonded_neighbours_Å": {"O103": "Si120 1.67, Hf98 2.13, Hf93 2.24", "H110": "N125 1.02", "Si120": "H122 1.49, H121 1.51, O103 1.67, O112 1.68, O108 2.17", "N125": "H110 1.02, C126 1.47, C124 1.47"}, "bader_charges_e": {"O103": -1.51, "H110": 0.41, "Si120": 2.94, "N125": -1.15}, "gap_eV": {"r²SCAN+rVV10": 4.2, "HSE06-D3(BJ)": 5.29}, "dipole_e_Å": 0.31, "other_bonds_since_the_reactants": "O108–Si120 formed"}, {"state": "the path's end", "is": "a minimum", "energy_eV": -0.61, "lengths_Å": {"H110–N125": 1.02, "Si120–O103": 1.68, "O103–H110": 6.7, "Si120–N125": 4.96}, "bonded_neighbours_Å": {"O103": "Si120 1.68, Hf93 2.13, Hf98 2.15", "H110": "N125 1.02", "Si120": "H121 1.48, H122 1.66, O103 1.68, O108 1.70, O112 1.76", "N125": "H110 1.02, C124 1.47, C126 1.47"}, "bader_charges_e": {"O103": -1.49, "H110": 0.41, "Si120": 3.03, "N125": -1.15}, "gap_eV": {"r²SCAN+rVV10": 4.14, "HSE06-D3(BJ)": 5.23}, "dipole_e_Å": 0.33, "other_bonds_since_the_reactants": "Hf98–H122 and O108–Si120 formed"}, {"state": "the surface after the step", "is": "a minimum", "lengths_Å": {"Si120–O103": 1.68}, "stiff_vibrations_per_cm": [1464, 2230], "bonded_neighbours_Å": {"O103": "Si120 1.68, Hf93 2.13, Hf98 2.15", "Si120": "H121 1.48, H122 1.67, O103 1.68, O108 1.69, O112 1.77"}, "bader_charges_e": {"O103": -1.49, "Si120": 3.02}, "gap_eV": {"r²SCAN+rVV10": 4.44, "HSE06-D3(BJ)": 5.43}, "band_edges_from_the_vacuum_eV": {"r²SCAN+rVV10": {"highest_filled": -6.86, "lowest_empty": -2.42}, "HSE06-D3(BJ)": {"highest_filled": -7.45, "lowest_empty": -2.02}}, "dipole_e_Å": -0.06, "other_bonds_since_the_reactants": "Hf98–H122 and O108–Si120 formed"}, {"state": "the leaving gas", "is": "a molecule of C₄H₁₁N", "lengths_Å": {"H110–N125": 1.02}, "bonded_neighbours_Å": {"H110": "N125 1.02", "N125": "H110 1.02, C124 1.46, C126 1.46"}, "bader_charges_e": {"H110": 0.39, "N125": -1.15}, "homo_lumo_gap_eV": {"r²SCAN+rVV10": 5.11, "HSE06-D3(BJ)": 5.56}}]}, "structures": {"about": "Positions in Å of the reacting groups and the atoms that hold them, with the vacuum along +z. The slab is periodic in its plane, so two bonded atoms may be printed a cell apart. The minima and saddles are r²SCAN+rVV10's.", "the path's start": "Hf93 6.75 7.95 15.52; Hf98 3.74 10.58 15.79; O103 5.47 9.44 16.39; O108 7.58 11.74 16.73; H110 5.79 9.65 17.31; O112 8.01 9.03 16.96; Si120 7.99 9.19 18.58; H121 8.34 7.91 19.22; H122 8.97 10.25 18.94; C123 5.07 11.80 18.94; C124 6.22 11.05 19.61; N125 6.40 9.67 19.12; C126 5.69 8.63 19.91; C127 4.22 8.90 20.18; H128 4.11 11.31 19.06; H129 5.30 11.89 17.87; H130 5.00 12.82 19.33; H131 7.14 11.61 19.43; H132 6.07 11.03 20.70; H133 5.80 7.69 19.36; H134 6.20 8.48 20.88; H135 4.09 9.77 20.83; H136 3.65 9.06 19.27; H137 3.80 8.04 20.70", "saddle 1": "Hf93 6.69 8.01 15.54; Hf98 3.81 10.53 15.80; O103 5.48 9.43 16.45; O108 7.62 11.74 16.75; H110 5.81 9.61 17.71; O112 8.10 9.03 16.99; Si120 7.93 9.10 18.58; H121 8.09 7.79 19.25; H122 8.81 10.12 19.19; C123 4.96 11.81 18.87; C124 6.10 11.00 19.46; N125 6.21 9.62 18.87; C126 5.47 8.57 19.64; C127 4.05 8.93 20.06; H128 3.99 11.33 18.97; H129 5.17 11.99 17.81; H130 4.92 12.79 19.36; H131 7.04 11.52 19.25; H132 6.01 10.90 20.55; H133 5.47 7.68 19.00; H134 6.06 8.31 20.53; H135 4.04 9.75 20.78; H136 3.41 9.19 19.22; H137 3.62 8.05 20.55", "saddle 2": "Hf93 6.66 8.03 15.54; Hf98 3.83 10.50 15.79; O103 5.50 9.48 16.46; O108 7.59 11.80 16.76; H110 5.68 11.38 17.91; O112 7.91 9.15 17.06; Si120 6.91 9.38 18.31; H121 6.03 8.24 18.65; H122 7.83 9.55 19.47; C123 6.17 13.33 19.54; C124 6.66 11.90 19.64; N125 5.88 10.92 18.80; C126 4.63 10.41 19.46; C127 3.62 11.44 19.92; H128 5.19 13.49 19.98; H129 6.16 13.67 18.51; H130 6.88 13.98 20.07; H131 7.69 11.84 19.30; H132 6.63 11.51 20.67; H133 4.16 9.75 18.73; H134 4.96 9.80 20.30; H135 3.97 12.03 20.77; H136 3.32 12.11 19.10; H137 2.72 10.90 20.22", "saddle 3": "Hf93 6.77 7.93 15.50; Hf98 3.78 10.56 15.81; O103 5.52 9.60 16.47; O108 7.53 11.73 16.72; H110 3.99 11.53 18.34; O112 7.81 9.10 16.97; Si120 6.49 9.66 17.86; H121 5.94 8.50 18.63; H122 7.15 10.53 18.84; C123 4.79 13.56 19.67; C124 5.53 12.24 19.51; N125 4.75 11.13 18.89; C126 4.11 10.25 19.88; C127 3.11 10.92 20.81; H128 3.80 13.46 20.11; H129 4.70 14.08 18.71; H130 5.38 14.23 20.31; H131 6.42 12.41 18.90; H132 5.88 11.87 20.48; H133 3.60 9.46 19.32; H134 4.91 9.77 20.46; H135 3.58 11.65 21.47; H136 2.32 11.42 20.24; H137 2.63 10.16 21.44", "saddle 4": "Hf93 6.76 7.95 15.52; Hf98 3.71 10.59 15.81; O103 5.48 9.56 16.41; O108 7.46 11.64 16.72; H110 2.91 14.32 20.06; O112 7.84 9.22 17.01; Si120 6.49 9.95 17.68; H121 6.22 8.92 18.75; H122 5.98 11.15 18.41; C123 4.96 15.66 19.37; C124 4.86 14.15 19.46; N125 3.45 13.72 19.43; C126 3.23 12.32 19.79; C127 3.42 12.00 21.27; H128 4.63 16.14 20.29; H129 4.32 16.05 18.56; H130 5.99 15.98 19.17; H131 5.35 13.69 18.60; H132 5.38 13.80 20.36; H133 2.23 12.04 19.47; H134 3.92 11.72 19.19; H135 4.43 12.22 21.61; H136 2.72 12.58 21.88; H137 3.22 10.94 21.46", "the path's end": "Hf93 6.77 7.92 15.51; Hf98 3.73 10.63 15.90; O103 5.44 9.39 16.31; O108 7.27 11.61 16.77; H110 2.89 14.32 20.06; O112 7.72 9.26 16.93; Si120 6.37 10.30 17.37; H121 6.39 10.06 18.83; H122 5.00 11.22 17.52; C123 4.99 15.56 19.38; C124 4.83 14.06 19.49; N125 3.41 13.69 19.45; C126 3.12 12.30 19.81; C127 3.33 11.96 21.28; H128 4.65 16.06 20.30; H129 4.38 15.97 18.57; H130 6.03 15.84 19.20; H131 5.32 13.57 18.64; H132 5.33 13.70 20.40; H133 2.09 12.08 19.52; H134 3.75 11.66 19.18; H135 4.37 12.12 21.60; H136 2.69 12.57 21.93; H137 3.09 10.91 21.47"}, "run_times": ["search for the lowest product with the learned potential PET-MAD and D3(BJ), 2 runs (137 to 153 atoms): 490 to 801 s each on 16 vCPUs (AMD EPYC, Intel Xeon).", "first guesses at the step's saddles with the learned potential PET-MAD and D3(BJ), 2 runs (137 to 153 atoms): 945 to 1,105 s each on 16 vCPUs (AMD EPYC).", "relaxations with a learned potential, and not DFT, 2 runs (121 to 137 atoms): 9 to 49 s each on one shared H100.", "checks of the proposed structures with the learned potential PET-MAD and D3(BJ), 3 runs (137 to 153 atoms): 111 to 247 s each on 8 vCPUs (AMD EPYC).", "r²SCAN+rVV10 relaxation in VASP, with the learned potential PET-MAD choosing the steps, 15 runs (120 to 137 atoms): 458 to 1,689 s each on 32 vCPUs (AMD EPYC, Intel Xeon).", "r²SCAN+rVV10 single point in VASP, after a rough start in RPBE, 26 runs (120 to 137 atoms): 300 to 646 s each on 32 vCPUs (AMD EPYC, Intel Xeon).", "r²SCAN+rVV10 relaxation of a molecule in VASP, with the learned potential PET-MAD choosing the steps, 4 runs (16 to 33 atoms): 257 to 4,027 s each on 8 vCPUs (AMD EPYC).", "r²SCAN+rVV10 single point of a molecule in VASP, after a rough start in RPBE, 3 runs (16 to 33 atoms): 209 to 244 s each on 8 vCPUs (AMD EPYC).", "relaxations with the learned potential PET-MAD and D3(BJ), 2 runs (121 to 137 atoms): 48 to 121 s each on 16 vCPUs (AMD EPYC, Intel Xeon).", "search for the step's paths with the learned potential PET-MAD and D3(BJ) (137 atoms): 7,607 s on 16 vCPUs (AMD EPYC).", "searches for saddles and their ends with a learned potential, and not DFT, 3 runs (137 atoms): 24 to 490 s each on one shared H100.", "turning groups about their bonds, with no energies: 4 s on 4 vCPUs (AMD EPYC).", "r²SCAN+rVV10 search for saddles and their ends in VASP, with the learned potential PET-MAD choosing the steps, 2 runs (137 atoms): 20,470 to 26,850 s each on 32 vCPUs (AMD EPYC).", "rev-vdW-DF2 single point of a molecule in VASP, after a rough start in RPBE (16 atoms): 76 s on 8 vCPUs (AMD EPYC).", "RPBE single point of a molecule in VASP, after a rough start in RPBE (16 atoms): 45 s on 8 vCPUs (AMD EPYC).", "HSE06-D3(BJ) single point of a molecule in VASP, after a rough start in RPBE (16 atoms): 99 s on 8 vCPUs (AMD EPYC).", "rev-vdW-DF2 single point in VASP, after a rough start in RPBE, 7 runs (121 to 137 atoms): 334 to 373 s each on 16 vCPUs (AMD EPYC, Intel Xeon).", "RPBE single point in VASP, after a rough start in RPBE, 7 runs (121 to 137 atoms): 204 to 326 s each on 16 vCPUs (AMD EPYC, Intel Xeon).", "HSE06-D3(BJ) single point in VASP, after a rough start in RPBE, 7 runs (121 to 137 atoms): 835 to 1,557 s each on 32 vCPUs (AMD EPYC, Intel Xeon).", "r²SCAN+rVV10 force constants by finite differences in VASP, 7 runs (121 to 137 atoms): 4,324 to 11,275 s each on 32 vCPUs (AMD EPYC, Intel Xeon).", "r²SCAN+rVV10 force constants by finite differences in VASP (16 atoms): 1,989 s on 8 vCPUs (AMD EPYC)."]}